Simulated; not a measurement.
{"material": "Pm-3m FeCo(110) on Cmcm FeAl₆(001)", "family": "joints between two conductors", "design": {"substrate": "FeAl6", "film": "FeCo", "fit": 1}, "method": "One abrupt interface between two stoichiometric slabs in vacuum, at 0 K, with the film strained to the substrate. Indices are on the axes of each space group's standard setting. Each crystal was relaxed beforehand in r²SCAN+rVV10 in VASP. The learned potential PET-MAD ranked its faces and endings, and with D3 chose the arrangement, and but for magnetic metals and some other magnets set the film's thinning and inner displacements and each slab's far face, which DFT holds as they are. r²SCAN+rVV10 in our DFT code (PAW, 480 eV, dipole correction) relaxed up to 6 Å on each side of the interface, and the same atoms of each slab alone, for up to three pairs of endings. The values are those of the pair with the highest work of separation less the cost of its two cuts, which is the potential's less what the bare slabs gain in DFT.", "check_against_measurements": {"summary": "The works were compared with published values for 30 pairs. The 6 pairs of solid elements, whose values rest on estimated surface energies, were 0.27 J/m² off (root mean square), but the 24 of a metal on a carbide, nitride or boride, mostly measured as liquid drops and then raised by 28% (the median by which the solid metals' calculated surface energies exceed their liquids' measured surface tensions), were 1.3 J/m² too high on average, and their differences hardly beat predicting none (1.15 against 1.26 J/m²). The work functions of 41 faces, nearly all of elements, were 0.31 eV off, and 0.11 eV too low on average. Works between other compounds, and the distance, are unchecked. About a fifth of the library was added after this comparison: most of its magnets, ordered alloys and semimetals, every crystal of over 24 atoms, and those with Pr, Nd or a noble gas.", "properties": {"work of separation": {"bar": "missed, with an error in a change of 1.18 J/m², against a bar of 0.45 and 1.44 for predicting no change", "least_change_taken_as_resolved": "1.45 J/m²"}, "contact potential": {"bar": "missed, with an error in a change of 0.41 eV, against a bar of 0.30 and 0.82 for predicting no change", "least_change_taken_as_resolved": "0.45 eV"}}}, "warnings": ["Nothing tests how far the two crystals would react in time, or whether this interface could be grown. Other faces, endings or oxygen contents can give very different values."], "substrate": {"formula": "FeAl6", "space_group": "Cmcm", "lattice_lengths_A": [7.368, 6.39, 8.665], "face": "(001)", "cells_in_the_ending": 1, "outer_planes_before_relaxing": "Al, Al₂ at 0.9 Å, Al at 1.7 Å", "on_the_relaxed_bare_face": "each element's outermost atom lies at a depth of 0.0 Å for Al and 3.3 Å for Fe", "bare_work_function_eV": 4.27}, "film": {"formula": "FeCo", "space_group": "Pm-3m", "lattice_lengths_A": [2.828, 2.828, 2.828], "face": "(110)", "cells_in_the_ending": 1, "outer_planes_before_relaxing": "FeCo, FeCo at 2.0 Å", "on_the_relaxed_bare_face": "each element's outermost atom lies at a depth of 0.0 Å for Fe and 0.0 Å for Co", "note": "The lattice lengths are the unstrained crystal's, and the bare levels the strained film's.", "bare_work_function_eV": 4.95}, "fit": "4 cells of FeCo(110) on 2 of FeAl₆(001), with [1-11] along [1-10], in 47.1 Å² and 90 atoms; the film is strained by +4.9% and −0.8% in the plane and −2.3% along its normal", "values": {"work_of_separation_J_per_m2": 4.03, "shortest_distance_across_A": 2.39, "contact_potential_eV": 0.69}, "standard_errors": {"work_of_separation_J_per_m2": 0.08, "contact_potential_eV": 0.19, "shortest_distance_across_A": 0.03}, "definitions": {"work_of_separation_J_per_m2": "The energy to part the interface into two relaxed slabs, with the film still strained.", "shortest_distance_across_A": "The shortest distance between an atom of the substrate and one of the film.", "contact_potential_eV": "The film's work function less the substrate's, on the bare faces that join.", "standard_errors": "Rough allowances for tied endings, a field in a slab, charge in r²SCAN's bands or a semimetal's gap on the k-mesh. They aren't statistical, and leave out the method's own error."}, "search": ["the learned potential PET-MAD, with D3's dispersion, relaxed 30 placings of 3 pairs of endings, and has a work of separation of 4.32 J/m² for this one", "FeAl₆ ends, before relaxing and in one cell of its face, in Al, Al₂ at 0.9 Å, Al at 1.7 Å", "FeCo ends, before relaxing and in one cell of its face, in FeCo, FeCo at 2.0 Å", "the potential has no spin, and was given Cr in place of Fe and Ni in place of Co", "in the search, ferromagnetic FeCo kept its bulk's structure throughout"], "other_endings": ["in the same DFT with FeAl₆ ending in Al, FeAl₂ at 1.3 Å, Al at 2.6 Å, which ranks 0.05 J/m² behind: contact potential +0.50 eV and work of separation 3.89 J/m², with a bare work function of 4.46 eV for FeAl₆ and Co–Al nearest across (its joined cell's furthest atom, of Al, moved 1.32 Å; less sure, for a rearranged joined cell)", "in the same DFT with FeAl₆ ending in Al₂, Al at 0.9 Å, FeAl₂ at 2.2 Å, which ranks 0.06 J/m² behind: contact potential +0.31 eV and work of separation 3.87 J/m², with a bare work function of 4.64 eV for FeAl₆ and Co–Al nearest across (its joined cell's furthest atom, of Al, moved 0.42 Å)", "another pair of endings ties with the first, in this ranking or in the potential's alone, so its values could have come first"], "bonding": "shortest distance across 2.39 Å (Co–Al, the film's atom first); contacts within 1.17 times their covalent radii and 0.7 Å of both atoms' shortest: Co–Al 23.4 per nm² at 2.39–2.85 Å, Fe–Al 23.4 per nm² at 2.46–2.80 Å", "structure": {"cell_A": [[4.877, 0.0, 0.0], [1.38, 9.655, 0.0], [0.0, 0.0, 35.84]], "symbols": "Fe Al Al Al Al Al Al Fe Al Al Al Al Al Al Fe Al Al Al Al Al Al Fe Al Al Al Al Al Al Fe Al Al Al Al Al Al Fe Al Al Al Al Al Al Fe Co Fe Co Fe Co Fe Co Fe Co Fe Co Fe Co Fe Co Fe Co Fe Co Fe Co Fe Co Fe Co Fe Co Fe Co Fe Co Fe Co Fe Co Fe Co Fe Co Fe Co Fe Co Fe Co Fe Co", "substrate_atoms": 42, "positions_from_the_learned_potential_A": [[4.74, 0.16, 6.88], [2.94, 4.45, 6.62], [0.75, 2.54, 6.62], [3.33, 1.79, 7.73], [4.56, 4.03, 8.87], [0.93, 0.89, 8.87], [2.16, 3.14, 9.64], [0.85, 4.64, 11.04], [2.63, 0.54, 11.0], [4.66, 2.29, 11.0], [2.17, 3.12, 12.31], [0.94, 0.89, 13.16], [4.6, 3.93, 13.16], [3.33, 1.73, 14.18], [4.68, 0.18, 15.46], [2.86, 4.32, 15.12], [0.85, 2.54, 15.27], [2.99, 1.45, 16.99], [4.34, 3.98, 17.39], [0.5, 1.39, 17.61], [1.9, 3.72, 17.55], [5.43, 4.98, 6.88], [3.63, 9.28, 6.62], [1.44, 7.37, 6.62], [4.02, 6.62, 7.73], [5.25, 8.86, 8.87], [1.62, 5.71, 8.87], [2.85, 7.96, 9.64], [1.54, 9.47, 11.04], [3.32, 5.37, 11.0], [5.35, 7.12, 11.0], [2.86, 7.95, 12.31], [1.61, 5.68, 13.12], [5.29, 8.84, 13.13], [4.04, 6.51, 13.98], [5.32, 5.03, 15.35], [3.62, 9.07, 15.09], [1.48, 7.39, 15.16], [3.73, 6.47, 16.67], [5.07, 8.66, 17.49], [1.23, 6.17, 17.49], [2.61, 8.64, 17.44], [3.81, 6.07, 29.22], [2.94, 8.48, 29.22], [2.15, 7.28, 27.26], [4.59, 7.28, 27.26], [3.81, 6.07, 25.31], [2.94, 8.48, 25.31], [2.15, 7.28, 23.35], [4.59, 7.28, 23.35], [3.81, 6.07, 21.4], [2.94, 8.48, 21.4], [2.15, 7.28, 19.45], [4.59, 7.28, 19.45], [5.37, 8.48, 29.22], [3.12, 1.24, 29.22], [2.34, 0.04, 27.26], [4.78, 0.04, 27.26], [5.37, 8.48, 25.31], [3.12, 1.24, 25.31], [2.34, 0.04, 23.35], [4.78, 0.04, 23.35], [5.37, 8.48, 21.4], [3.12, 1.24, 21.4], [2.34, 0.04, 19.45], [4.78, 0.04, 19.45], [0.68, 1.24, 29.22], [4.68, 3.66, 29.22], [3.9, 2.45, 27.26], [1.46, 2.45, 27.26], [0.68, 1.24, 25.31], [4.68, 3.66, 25.31], [3.9, 2.45, 23.35], [1.46, 2.45, 23.35], [0.68, 1.24, 21.4], [4.68, 3.66, 21.4], [3.9, 2.45, 19.45], [1.46, 2.45, 19.45], [2.25, 3.66, 29.22], [1.37, 6.07, 29.22], [5.47, 4.86, 27.26], [3.03, 4.86, 27.26], [2.25, 3.66, 25.31], [1.37, 6.07, 25.31], [5.47, 4.86, 23.35], [3.03, 4.86, 23.35], [2.25, 3.66, 21.4], [1.37, 6.07, 21.4], [5.47, 4.86, 19.45], [3.03, 4.86, 19.45]], "relaxed_positions_A": [[4.74, 0.16, 6.88], [2.94, 4.45, 6.62], [0.75, 2.54, 6.62], [3.33, 1.79, 7.73], [4.56, 4.03, 8.87], [0.93, 0.89, 8.87], [2.16, 3.14, 9.64], [0.85, 4.64, 11.04], [2.63, 0.54, 11.0], [4.66, 2.29, 11.0], [2.17, 3.12, 12.31], [0.95, 0.87, 13.18], [4.59, 3.95, 13.18], [3.36, 1.69, 14.07], [4.68, 0.18, 15.46], [2.89, 4.26, 15.21], [0.8, 2.54, 15.33], [3.08, 1.61, 16.74], [4.36, 4.0, 17.51], [0.57, 1.37, 17.72], [1.91, 3.69, 17.69], [5.43, 4.98, 6.88], [3.63, 9.28, 6.62], [1.44, 7.37, 6.62], [4.02, 6.62, 7.73], [5.25, 8.86, 8.87], [1.62, 5.71, 8.87], [2.85, 7.96, 9.64], [1.54, 9.47, 11.04], [3.32, 5.37, 11.0], [5.35, 7.12, 11.0], [2.86, 7.95, 12.31], [1.63, 5.7, 13.17], [5.29, 8.78, 13.17], [4.04, 6.51, 14.06], [5.36, 5.02, 15.45], [3.61, 9.07, 15.19], [1.5, 7.37, 15.3], [3.8, 6.47, 16.75], [5.07, 8.82, 17.57], [1.3, 6.17, 17.66], [2.62, 8.56, 17.61], [3.63, 6.2, 29.42], [2.76, 8.61, 29.42], [1.97, 7.4, 27.47], [4.41, 7.4, 27.47], [3.63, 6.2, 25.51], [2.76, 8.61, 25.51], [1.98, 7.41, 23.54], [4.41, 7.4, 23.54], [3.63, 6.2, 21.53], [2.76, 8.62, 21.57], [1.94, 7.41, 19.68], [4.39, 7.4, 19.51], [5.19, 8.61, 29.42], [2.94, 1.37, 29.42], [2.16, 0.16, 27.47], [4.6, 0.16, 27.47], [5.19, 8.61, 25.51], [2.94, 1.37, 25.51], [2.16, 0.16, 23.54], [4.59, 0.15, 23.54], [5.17, 8.6, 21.56], [2.94, 1.37, 21.55], [2.2, 0.21, 19.52], [4.63, 0.15, 19.64], [0.5, 1.37, 29.42], [4.5, 3.78, 29.42], [3.72, 2.58, 27.47], [1.28, 2.58, 27.47], [0.5, 1.37, 25.51], [4.5, 3.78, 25.51], [3.72, 2.58, 23.54], [1.29, 2.58, 23.54], [0.5, 1.36, 21.6], [4.49, 3.77, 21.56], [3.69, 2.55, 19.52], [1.25, 2.58, 19.7], [2.07, 3.78, 29.42], [1.19, 6.2, 29.42], [5.29, 4.99, 27.47], [2.85, 4.99, 27.47], [2.07, 3.78, 25.51], [1.19, 6.2, 25.51], [5.28, 4.99, 23.54], [2.85, 5.0, 23.54], [2.08, 3.8, 21.57], [1.19, 6.19, 21.58], [5.3, 4.98, 19.64], [2.87, 5.0, 19.52]], "largest_force_eV_per_A": 0.05}, "run_times": ["structure search with the learned potential PET-MAD and D3 (90 atoms): 130 s on 16 vCPUs (AMD EPYC).", "r²SCAN+rVV10 relaxation of a slab in our DFT code, 4 runs (90 atoms): 3,225 to 4,588 s each on 16 vCPUs (AMD EPYC, Intel Xeon).", "r²SCAN+rVV10 relaxation of a slab in our DFT code, 6 runs (42 to 90 atoms): 51 to 1,457 s each on 16 vCPUs (AMD EPYC, Intel Xeon).", "r²SCAN+rVV10 single point of a slab in our DFT code, 5 runs (42 to 90 atoms): 22 to 1,122 s each on 16 vCPUs (AMD EPYC).", "r²SCAN+rVV10 single point of a slab in our DFT code (90 atoms): 455 s on 60 vCPUs (AMD EPYC).", "r²SCAN+rVV10 single point of a slab in our DFT code (90 atoms): 11,543 s on 16 vCPUs (AMD EPYC).", "a step, with no result as it passed its time limit: 24,004 s on 16 vCPUs (AMD EPYC)."]}